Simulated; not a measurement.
{"material": "amorphous Al₅₀Li₂₅Si₁₃P₁₂ oxide", "family": "silicate glasses and oxynitrides", "design": {"base": "Al", "second": "Si", "second_percent": 13, "third": "Li", "third_percent": 25, "fourth": "P", "fourth_percent": 12, "nitrogen": 0}, "nominal_atomic_percent": {"Al": 20.53, "Li": 10.27, "O": 58.93, "P": 4.93, "Si": 5.34}, "method": "One cell of this glass, which learned potentials quenched from the melt and DFT then relaxed. One cell's values scatter about the glass's. Springs kept the hot anions from pairing. So fast a quench leaves more disorder than a real glass has, and the composition may really crystallise or unmix. VASP then calculated the cells in r²SCAN+rVV10 at one k-point, without spin. A cell counts as relaxed if no force is over 0.15 eV/Å. A learned potential proposes how the ions follow a strain or a field, and directions in which it slides are pinned. That can leave one cell's modulus a fifth too high. The moduli are Voigt's averages, an upper bound. Neighbours are counted within 1.32 times the cation's usual distance to its three nearest anions, and their means are over the cations. The mean bond length averages each kind of bond's median. The formation energy is from the elements' crystals and molecules, whose runs had their own cutoff and k-meshes, with no correction. The electrons' responses are plain r²SCAN's. The spectrum is of independent electrons on a finer mesh, with the empty bands raised by HSE06's shift. Tauc's line is fitted where α is 30,000 to 200,000 per cm, and no gap is given where it ends well below the cells' lowest transitions. The index is at 633 nm, from ε∞ in a finite field, with that spectrum's dispersion.", "check_against_measurements": {"summary": "Against measurements on dense films and bulk glasses of oxides and oxynitrides, this method's mean error, and its root-mean-square error in a change, were: density 1% low and 5% (45 cases); Young's modulus 18% low and 21% (29 cases); index 1% high and 3% (34 cases); dielectric constant κ 3% low and 37% (76 cases); Tauc gap 13% low and 23% (31 cases, and 1 with no value). Over amorphous materials of all sorts, they were 1% high and 2% for 50 bond lengths, and 1% high and 13% for 53 coordination numbers. No formation energy or thermal conductivity was compared.", "properties": {"density": {"bar": "met", "least_change_taken_as_resolved": "12%"}, "Young's modulus": {"bar": "missed, with an error in a change of 21% (23% among films), against a bar of 11% and 64% for predicting no change", "least_change_taken_as_resolved": "26%"}, "refractive index": {"bar": "missed, with an error in a change of 4.1% among films, against a bar of 3.5% and 19% for predicting no change", "least_change_taken_as_resolved": "7%"}, "dielectric constant κ": {"bar": "missed, with an error in a change of 37% (45% among films), against a bar of 15% and 90% for predicting no change", "least_change_taken_as_resolved": "45%"}, "Tauc gap": {"bar": "missed, with an error in a change of 23%, against a bar of 9% and 39% for predicting no change", "least_change_taken_as_resolved": "26%"}, "mean bond length": {"bar": "missed, with an error in a change of 2.7% among films, against a bar of 2% and 22% for predicting no change", "least_change_taken_as_resolved": "4%"}, "mean coordination number": {"bar": "missed, with an error in a change of 13% (15% among films), against a bar of 10% and 69% for predicting no change", "least_change_taken_as_resolved": "17%"}}}, "atoms_in_the_cell": {"Al": 21, "Li": 10, "O": 59, "P": 5, "Si": 5}, "density_g_per_cm3": 2.805, "youngs_modulus_gpa": 115.553, "mean_coordination": 4.293, "mean_bond_length_angstrom": 1.809, "formation_energy_ev_per_atom": -2.959, "static_dielectric_constant": 7.26, "refractive_index": 1.607, "tauc_gap_ev": 6.219, "bulk_modulus_gpa": 85.111, "shear_modulus_gpa": 45.36, "electronic_dielectric_constant": 2.549, "hse06_gap_between_levels_at_gamma_ev": 5.83, "failures": [], "structure_from_the_learned_potential": {"cubic_cell_side_angstrom": 10.356, "positions_angstrom": {"Al": [[2.182, 7.547, 8.686], [9.47, 5.259, 0.218], [4.57, 3.052, 9.429], [1.441, 0.251, 9.962], [9.192, 2.263, 0.225], [6.936, 10.316, 9.922], [9.941, 7.706, 6.863], [3.422, 1.422, 1.479], [8.675, 4.888, 5.17], [4.079, 3.827, 4.094], [4.032, 8.707, 6.271], [4.444, 8.177, 0.291], [4.413, 5.998, 8.314], [1.462, 3.69, 5.567], [3.211, 6.483, 2.642], [9.382, 1.88, 5.013], [6.824, 2.151, 4.443], [0.164, 2.302, 7.91], [7.72, 9.596, 3.521], [5.977, 4.575, 6.134], [6.375, 5.605, 10.338]], "Li": [[3.068, 2.282, 6.988], [0.888, 5.201, 8.001], [8.473, 0.241, 7.214], [6.599, 8.221, 8.48], [4.064, 10.334, 9.065], [1.31, 8.877, 4.333], [3.315, 6.046, 5.647], [1.088, 7.937, 1.235], [1.983, 1.567, 4.132], [9.688, 3.562, 2.841]], "O": [[5.682, 3.583, 4.745], [1.688, 9.483, 8.533], [9.274, 5.1, 6.842], [5.178, 2.168, 0.545], [2.132, 9.245, 6.064], [1.767, 1.749, 2.132], [0.619, 7.082, 8.058], [4.054, 8.591, 4.523], [2.987, 2.943, 5.102], [8.539, 8.75, 2.18], [5.349, 6.987, 9.583], [4.398, 10.146, 7.153], [4.559, 5.24, 6.749], [7.143, 6.836, 1.145], [0.752, 5.0, 10.099], [0.226, 1.437, 9.525], [5.362, 9.601, 10.25], [9.077, 3.842, 1.094], [4.213, 2.984, 2.49], [6.587, 2.238, 2.649], [9.266, 3.331, 8.815], [9.695, 5.445, 3.857], [6.09, 9.643, 3.037], [8.201, 0.775, 4.242], [7.053, 3.91, 7.293], [6.164, 1.241, 5.8], [2.925, 5.524, 1.246], [0.046, 7.558, 5.188], [2.957, 3.406, 10.009], [2.775, 5.765, 8.957], [0.609, 0.11, 3.622], [7.958, 8.768, 10.09], [1.551, 7.066, 3.133], [6.801, 0.08, 8.111], [3.883, 5.524, 3.894], [9.363, 1.72, 6.717], [8.228, 3.276, 4.683], [5.83, 7.881, 6.465], [8.16, 7.615, 7.071], [4.267, 7.892, 2.09], [6.082, 4.409, 1.391], [1.299, 3.522, 7.289], [2.732, 8.097, 10.27], [3.707, 0.133, 2.643], [8.017, 5.421, 9.364], [10.154, 9.517, 6.947], [7.687, 8.302, 4.743], [7.132, 5.95, 5.43], [9.564, 7.022, 0.72], [4.816, 2.034, 8.047], [9.7, 1.473, 1.876], [7.75, 1.358, 0.012], [1.493, 1.083, 7.091], [3.515, 7.508, 7.471], [1.542, 5.414, 5.248], [0.839, 9.933, 1.158], [3.021, 0.798, 10.263], [0.422, 2.776, 4.501], [5.309, 4.618, 9.259]], "P": [[8.268, 7.865, 0.959], [5.649, 3.014, 1.77], [7.165, 7.492, 5.887], [0.602, 0.708, 2.226], [1.273, 9.951, 7.09]], "Si": [[0.621, 6.349, 4.295], [8.356, 4.414, 8.045], [2.341, 4.867, 10.272], [5.628, 0.844, 7.233], [4.566, 9.223, 3.126]]}}, "structure_relaxed_by_dft": {"cubic_cell_side_angstrom": 10.355, "positions_angstrom": {"Al": [[2.178, 7.543, 8.692], [9.466, 5.266, 0.221], [4.565, 3.046, 9.43], [1.443, 0.246, 9.96], [9.195, 2.271, 0.22], [6.939, 10.318, 9.918], [9.921, 7.683, 6.873], [3.425, 1.438, 1.469], [8.671, 4.894, 5.158], [4.085, 3.832, 4.091], [4.015, 8.702, 6.269], [4.449, 8.18, 0.289], [4.409, 5.993, 8.318], [1.467, 3.685, 5.564], [3.219, 6.495, 2.649], [9.38, 1.88, 5.019], [6.829, 2.15, 4.434], [0.165, 2.293, 7.908], [7.721, 9.591, 3.526], [5.975, 4.565, 6.135], [6.374, 5.604, 10.339]], "Li": [[3.068, 2.256, 6.985], [0.89, 5.194, 8.007], [8.468, 0.219, 7.196], [6.626, 8.217, 8.467], [4.058, 10.326, 9.056], [1.332, 8.874, 4.326], [3.323, 6.058, 5.651], [1.081, 7.941, 1.236], [2.007, 1.551, 4.133], [9.677, 3.544, 2.835]], "O": [[5.686, 3.578, 4.74], [1.677, 9.475, 8.539], [9.271, 5.116, 6.832], [5.177, 2.169, 0.549], [2.119, 9.226, 6.078], [1.769, 1.755, 2.124], [0.611, 7.08, 8.074], [4.015, 8.596, 4.517], [2.993, 2.941, 5.097], [8.522, 8.757, 2.174], [5.346, 6.989, 9.581], [4.387, 10.155, 7.13], [4.561, 5.232, 6.756], [7.141, 6.843, 1.136], [0.75, 5.002, 10.116], [0.232, 1.442, 9.528], [5.369, 9.608, 10.266], [9.069, 3.843, 1.091], [4.221, 2.99, 2.488], [6.587, 2.236, 2.646], [9.28, 3.342, 8.812], [9.694, 5.448, 3.845], [6.084, 9.641, 3.069], [8.207, 0.773, 4.241], [7.056, 3.908, 7.29], [6.169, 1.24, 5.789], [2.926, 5.524, 1.263], [0.04, 7.55, 5.2], [2.96, 3.405, 10.027], [2.772, 5.766, 8.966], [0.618, 0.114, 3.615], [7.969, 8.777, 10.086], [1.561, 7.074, 3.146], [6.793, 0.062, 8.104], [3.9, 5.531, 3.892], [9.352, 1.721, 6.723], [8.229, 3.276, 4.685], [5.811, 7.884, 6.428], [8.134, 7.613, 7.067], [4.264, 7.902, 2.087], [6.093, 4.407, 1.392], [1.305, 3.508, 7.287], [2.737, 8.099, 10.27], [3.71, 0.149, 2.637], [8.012, 5.424, 9.361], [10.139, 9.498, 6.958], [7.694, 8.288, 4.735], [7.125, 5.946, 5.429], [9.559, 7.029, 0.722], [4.832, 2.031, 8.051], [9.703, 1.478, 1.871], [7.754, 1.368, 10.346], [1.477, 1.067, 7.087], [3.515, 7.506, 7.479], [1.544, 5.408, 5.248], [0.842, 9.937, 1.157], [3.021, 0.807, 10.255], [0.423, 2.772, 4.502], [5.302, 4.616, 9.267]], "P": [[8.266, 7.872, 0.955], [5.654, 3.016, 1.769], [7.151, 7.489, 5.873], [0.607, 0.715, 2.221], [1.256, 9.934, 7.097]], "Si": [[0.622, 6.348, 4.297], [8.361, 4.418, 8.04], [2.34, 4.869, 10.285], [5.63, 0.84, 7.222], [4.556, 9.228, 3.127]]}}, "run_times": ["melt and quench on the learned potential PET-MAD-S 1.6 (with VASP's single points, to correct its pressure), 6 runs (100 to 102 atoms): 6,341 to 11,165 s each on 4 vCPUs (AMD EPYC).", "r²SCAN+rVV10 relaxation in VASP, 6 runs (100 to 102 atoms): 157 to 369 s each on 16 vCPUs (AMD EPYC, Intel Xeon).", "r²SCAN response to a field in VASP, 4 runs (100 to 102 atoms): 457 to 1,172 s each on 16 vCPUs (AMD EPYC, Intel Xeon).", "r²SCAN+rVV10 force constants in VASP, 4 runs (100 to 102 atoms): 540 to 631 s each on 16 vCPUs (AMD EPYC, Intel Xeon).", "r²SCAN+rVV10 elastic constants in VASP, with no result: 924 s on 16 vCPUs (Intel Xeon).", "HSE06 levels in VASP, 4 runs (100 to 102 atoms): 95 to 147 s each on 16 vCPUs (AMD EPYC).", "r²SCAN optical spectrum in VASP, 4 runs (100 to 102 atoms): 336 to 627 s each on 16 vCPUs (AMD EPYC, Intel Xeon).", "r²SCAN+rVV10 elastic constants in VASP, 5 runs (100 to 102 atoms): 670 to 1,472 s each on 16 vCPUs (AMD EPYC)."]}